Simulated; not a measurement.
{"formula": "Ba(VO)2(PO4)2", "space_group": "P2_1/c", "property": "band gap", "method": {"name": "HSE06, without phonons or spin–orbit coupling", "program": "dft", "known_error": "In our tests on seven magnetic oxides of Ti or V, HSE06's gap was 0.9 to 2.2 eV wider than the measured one."}, "notes": ["Whether the gap is direct is judged in the zone of the magnetic cell, which is twice as large as the crystal's primitive cell and folds its bands.", "Excitations within a partly filled d shell can absorb light far below this gap.", "The remaining notes are on the crystal's structure and ground state.", "r²SCAN+U can choose the wrong magnetic order, or give one to a crystal that really has none.", "A U can give moments to a compound with one d electron that really has none, as it does the metal SrVO₃, and VO₂, whose ions really pair."], "structure": {"cell": {"a": 5.238, "b": 9.218, "c": 16.266, "beta": 92.77}, "sites": [["Ba", "4e", -0.0026, 0.2037, 0.1825], ["V", "4e", 0.1224, 0.684, 0.5639], ["V", "4e", 0.4567, 0.048, 0.3419], ["P", "4e", 0.3805, 0.094, 0.8299], ["P", "4e", 0.3885, 0.2031, 0.5255], ["O", "4e", 0.1368, 0.0713, 0.8779], ["O", "4e", 0.1511, 0.1958, 0.0248], ["O", "4e", 0.1698, 0.6708, 0.117], ["O", "4e", 0.1952, 0.5223, 0.8027], ["O", "4e", 0.347, 0.5152, 0.2585], ["O", "4e", 0.3553, 0.7141, 0.4728], ["O", "4e", 0.3614, 0.1042, 0.4512], ["O", "4e", 0.3739, 0.5569, 0.6195], ["O", "4e", 0.3746, 0.1239, 0.6091], ["O", "4e", 0.3907, 0.2506, 0.2958]], "relaxed_in": "r²SCAN+U (U = 1 eV on V)", "starting_structure": "a measured one from the Crystallography Open Database"}, "values": {"band_gap_eV": 3.88, "gap_type": "direct", "least_direct_gap_eV": 3.88, "sizes_of_the_largest_moments_within_atomic_spheres_μB": {"V": 0.72}}, "ground_state": {"method": "r²SCAN+U", "program": "dft", "energy_above_hull_meV_per_atom": 6, "band_gap_eV": 2.21, "magnetic_order": "antiferromagnetic"}, "run_times": {"this_property": ["HSE06 single point with band energies (120 atoms, 4 k-points, bands at 2 k-points, spin-polarised): 3.6 min on 32 vCPUs (AMD EPYC)."]}}